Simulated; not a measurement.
{"material": "amorphous Sn₆₄In₃₆ oxide", "nominal_atomic_percent": {"In": 12.77, "O": 64.54, "Sn": 22.7}, "how_its_cells_were_made": "The learned potential PET-MAD-S 1.6 cooled 6 melts of about 100 atoms (starting temperature 3400 to 3800 K) at 74 to 250 K/ps, with its pressure corrected to DFT's, to 45% of their starting temperature, and then to 300 K in a few ps. VASP, in r²SCAN+rVV10 without spin, then relaxed each glass's atoms and volume at 0 K. Springs kept the hot anions from pairing. So fast a quench leaves more disorder than a real glass has, and the composition may really crystallise or unmix.", "cell": "Number 4 of 6. One cell's values scatter about the glass's.", "atoms_in_the_cell": {"In": 12, "O": 64, "Sn": 23}, "structure": {"method": "A learned potential's quench, last relaxed in r²SCAN+rVV10 by our DFT code.", "cubic_cell_side_angstrom": 10.963, "positions_angstrom": {"In": [[5.35, 7.99, 9.97], [6.61, 10.94, 10.52], [8.89, 1.23, 5.89], [8.14, 1.74, 1.99], [5.67, 9.66, 2.91], [2.49, 5.26, 1.72], [5.99, 2.59, 7.75], [3.57, 10.93, 8.62], [8.58, 4.89, 3.36], [2.22, 3.01, 6.39], [10.85, 7.59, 1.94], [8.46, 8.89, 7.82]], "O": [[5.43, 5.36, 5.15], [9.97, 5.58, 9.61], [2.41, 10.27, 4.69], [8.22, 4.0, 10.71], [1.29, 9.65, 7.33], [10.42, 4.31, 4.32], [9.28, 6.12, 1.49], [6.85, 5.9, 2.41], [2.01, 5.05, 5.72], [5.34, 10.63, 4.8], [3.81, 6.56, 7.14], [7.42, 8.46, 3.14], [9.91, 7.01, 3.81], [4.08, 3.64, 7.11], [9.65, 1.53, 7.91], [3.13, 7.52, 1.41], [8.13, 6.85, 7.83], [0.65, 0.52, 9.94], [10.59, 2.99, 10.3], [3.58, 4.98, 3.48], [6.98, 2.18, 5.86], [5.96, 5.66, 8.3], [9.24, 8.78, 0.98], [0.94, 6.19, 0.49], [4.46, 4.2, 1.21], [4.57, 0.52, 10.32], [8.85, 0.66, 0.19], [2.14, 4.55, 9.32], [6.47, 9.37, 8.81], [0.83, 3.99, 1.8], [0.86, 8.97, 0.46], [6.7, 8.18, 5.99], [2.08, 1.34, 7.99], [7.04, 0.35, 3.05], [9.74, 8.8, 5.91], [4.17, 7.82, 4.1], [10.54, 6.14, 6.69], [1.68, 2.28, 4.56], [9.38, 3.39, 1.99], [6.35, 1.72, 0.86], [1.38, 7.13, 8.75], [0.6, 3.41, 7.72], [9.4, 1.65, 3.89], [10.83, 0.34, 5.97], [3.92, 6.47, 10.05], [7.8, 10.5, 6.6], [7.9, 3.79, 8.07], [2.66, 2.39, 0.13], [6.2, 9.05, 0.79], [4.99, 0.82, 7.34], [7.15, 1.36, 9.08], [0.64, 9.13, 3.27], [6.83, 3.29, 3.35], [1.72, 7.73, 5.62], [5.09, 3.48, 9.51], [9.89, 9.76, 8.99], [4.06, 9.39, 7.11], [3.66, 10.22, 2.39], [1.5, 6.59, 3.25], [7.09, 6.83, 10.51], [3.26, 8.93, 9.47], [4.27, 2.02, 3.43], [8.04, 5.94, 5.14], [1.0, 1.1, 2.33]], "Sn": [[10.32, 10.21, 10.92], [0.17, 0.2, 7.99], [4.03, 4.99, 8.65], [6.63, 6.2, 6.51], [8.75, 2.44, 9.46], [0.62, 9.55, 5.3], [7.67, 7.51, 1.32], [0.4, 6.01, 4.91], [4.63, 2.43, 0.17], [2.16, 7.62, 10.6], [2.62, 8.58, 3.11], [5.43, 4.62, 2.92], [5.99, 1.54, 4.27], [5.85, 10.09, 6.66], [3.57, 6.18, 5.11], [0.1, 2.67, 3.24], [0.46, 5.37, 8.23], [2.59, 8.13, 7.48], [1.45, 2.56, 9.59], [7.89, 5.43, 9.27], [10.25, 4.62, 0.51], [2.65, 0.82, 3.4], [8.4, 7.91, 4.76]]}}, "density": {"method": "The volume that VASP's r²SCAN+rVV10 gave after the learned potential's quench.", "known_error": "It was 4% from the measured density (root mean square) in 45 oxide glasses and dense films.", "g_per_cm3": 6.47}, "thermal_conductivity": {"method": "Calculated by the harmonic theory of Allen and Feldman, in r²SCAN+rVV10 without spin, by our plane-wave PAW DFT code. That relaxed the cell's atoms again at its volume, to 0.003 eV/Å, and found its force constants by perturbation theory, at 500 eV and Γ. They were interpolated to 4×4×4 wavevectors, with the long-ranged forces of the Born charges. A mode's diffusivity sums its couplings to the others by the heat flux, and we gave that sum's delta function a Gaussian's standard deviation of 1.1 meV, which is four spacings of the lower half of the modes. The modes have Bose–Einstein statistics, and the structure is frozen at every temperature. Anharmonicity, the long free paths of sound waves, any electrons' heat and a film's interfaces are left out.", "known_error": "It usually reads low, and it failed its check on films. For about 55 bulk oxide glasses at room temperature, it gave a median 0.8 of the measured value, and 0.65 to 1.1 for eight in ten. About a quarter of those were measured as diffusivities, which we multiplied by our own heat capacities. For 19 oxide and nitride films the median was 0.8 too, but that range was 0.5 to 1.6, and it predicted the changes between one laboratory's films no better than assuming none. In–Zn and In–Ga–Zn oxides read 0.45 to 0.75, and no oxide of Hf or Zr could be checked. Other temperatures are nearly unchecked, and the cold values can be much lower still, as Si₃N₄'s was at 100 K.", "at_300_k_w_per_m_k": 0.738, "along_x_y_and_z_at_300_k_w_per_m_k": [0.743, 0.733, 0.739], "by_temperature_w_per_m_k": {"100 K": 0.407, "150 K": 0.538, "200 K": 0.629, "250 K": 0.693, "300 K": 0.738, "400 K": 0.794, "500 K": 0.824, "600 K": 0.842}}, "dielectric_response": {"method": "Perturbation theory in r²SCAN+rVV10 by our DFT code, on a shifted 2×2×2 mesh, with the ions' part from the harmonic modes at Γ. One soft mode can dominate that part in a cell.", "known_error": "These weren't themselves checked against measurements. In 356 oxide cells both constants were a median 2% above those of a method in VASP, whose static constant erred by about 25% against measured oxides. That one was 1.6 to 1.8 times too high for five of nine films with much La or Zr, and only 0.4 to 0.6 of the four highest measured constants, those of Nb₂O₅, SrTa₂O₆, LaLuO₃ and a bismuth borate.", "electronic_dielectric_constant": 4.3, "static_dielectric_constant": 15.4, "mean_born_charges_e": {"In": 3.36, "O": -2.07, "Sn": 4.01}}, "notes_on_the_results": {"remarks": ["2 of the 6 melts showed Bragg peaks at first, and ended amorphous only when cooled again, faster."]}, "run_times": ["r²SCAN+rVV10 relaxation, perturbation theory with a field and Allen–Feldman sums in our DFT code (99 atoms): 656 s on 16 vCPUs (AMD EPYC)."]}